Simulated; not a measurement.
{"formula": "LaPdIrO6", "space_group": "P-31c", "property": "magnetic ordering temperature, exchange couplings and magnons", "method": {"name": "r²SCAN fit to collinear orders' energies, with a classical Monte Carlo", "program": "The DFT code and UppASD 6.0.2", "known_error": "On insulators in our tests, it came within a quarter of the measured ordering temperature for 8 of 17, and was mostly too high."}, "notes": ["The couplings are from the energies of collinear orders, with the relaxed crystal held. 10 runs were made, in cells of up to 36 atoms. The k-meshes have 48 to 75 points.", "The magnons are from linear spin-wave theory without anisotropy.", "The Curie–Weiss temperature is much rougher than an ordering temperature, and can have the wrong sign where couplings compete.", "A coupling's neighbours are the number of such pairs that an atom of its first site has, on average.", "With the same couplings, quantum spins S would have mean-field and Curie–Weiss temperatures (S + 1)/S times as large as these classical ones.", "The values leave out spin–orbit coupling.", "The remaining notes are on the crystal's structure and ground state.", "The ground state's two gaps alone don't show whether spin–orbit coupling has inverted the bands.", "With spin–orbit coupling a gap in r²SCAN is usually too narrow, unless the bands are inverted, so it needn't be nearer the real one than the gap without.", "The magnetic orders were compared without spin–orbit coupling, which is strong on Ir, and can change which is lowest.", "r²SCAN can choose the wrong magnetic order, or give one to a crystal that really has none."], "caution": "The crystal's structure or ground state is in some doubt; see the notes after the results.", "structure": {"cell": {"a": 5.227, "c": 10.296}, "sites": [["La", "2b", 0, 0, 0], ["Pd", "2c", "1/3", "2/3", 0.25], ["Ir", "2d", "2/3", "1/3", 0.25], ["O", "12i", 0.006, 0.3711, 0.6451]], "relaxed_in": "r²SCAN", "starting_structure": "a calculated one from the Alexandria database"}, "values": {"neel_temperature_K": 48, "mean_field_temperature_K": 62, "curie_weiss_temperature_K": 28, "model_keeps_the_order": true, "magnon_bandwidth_meV": 22, "fastest_magnon_speed_km_per_s": 5.5, "slowest_magnon_speed_km_per_s": 3.4, "mean_spins_with_what_they_induce_μB": {"Ir": 2.0}, "chief_couplings": [{"pair": "Ir–Ir", "distance_Å": 5.23, "neighbours": 6, "spins": "parallel", "J_meV": 1.94}, {"pair": "Ir–Ir", "distance_Å": 5.97, "neighbours": 6, "spins": "opposed", "J_meV": 0.79}, {"pair": "Ir–Ir", "distance_Å": 7.93, "neighbours": 6, "spins": "opposed", "J_meV": -1.51}]}, "ground_state": {"method": "r²SCAN", "program": "dft", "energy_above_hull_meV_per_atom": 19, "magnetic_order": "antiferromagnetic"}, "notes_on_the_results": {"notes": ["They are fitted to E = −Σ J e·e over pairs of unit vectors, so a positive J favours parallel spins. There are 3 couplings, out to 7.9 Å, which take in those of longer bonds. The fit misses the energies by 0.05 meV per spin, where those energies span 15 meV per spin.", "All of one atom's couplings add up to: Ir +16.0 meV. In such a sum each counts as positive where it favours this order. In the model, parallel spins lie 4.4 meV per spin above this order, with the structure held.", "In the model this order is stable against every small turn, so no spiral, canting or other order lies lower.", "The remaining notes are on the crystal's structure and ground state.", "Without a U, the gap in r²SCAN of a compound with moments on an open d shell can be several times too narrow."]}, "run_times": {"this_property": ["r²SCAN single point, 2 runs (18 atoms, 75 k-points, spin-polarised): 16 to 30 s each on 4 vCPUs (AMD EPYC).", "r²SCAN single point, 8 runs (36 atoms, spin-polarised): from 16 s (48 k-points) to 44 s (54 k-points) on 16 vCPUs (AMD EPYC), summing to 3.6 min.", "UppASD, classical Heisenberg Monte Carlo temperature scan with the model's ground state and spin waves (2 spins and 18 couplings per cell, supercells of some thousands of spins): 22 s on 16 vCPUs (AMD EPYC).", "Together these used 67 vCPU-minutes."]}}